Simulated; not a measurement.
{"material": "amorphous As₂₂Ga₁₈S₆₀", "nominal_atomic_percent": {"As": 22.0, "Ga": 18.0, "S": 60.0}, "how_its_cells_were_made": "A learned potential (a NEP) cooled 6 melts of about 100 atoms (starting temperature 1200 K) at 0.7 K/ps, under 0.3 GPa, and another, PET-MAD, annealed them. VASP, in r²SCAN+rVV10 without spin, then relaxed each glass's atoms and volume at 0 K. The melts were cooled under a load, which was chosen to bring six trial glasses near their measured densities. So fast a quench leaves more disorder than a real glass has, and the composition may really crystallise or unmix.", "cell": "Number 4 of 6. One cell's values scatter about the glass's.", "atoms_in_the_cell": {"As": 22, "Ga": 18, "S": 60}, "structure": {"method": "A learned potential's quench, last relaxed in r²SCAN+rVV10 by our DFT code.", "cubic_cell_side_angstrom": 13.524, "positions_angstrom": {"As": [[4.65, 12.58, 12.09], [7.31, 10.43, 0.39], [7.44, 2.44, 8.82], [9.74, 7.76, 11.51], [2.88, 3.46, 8.52], [7.22, 12.3, 6.83], [5.84, 7.63, 4.83], [10.48, 0.8, 4.13], [3.73, 2.24, 4.41], [1.57, 5.4, 12.25], [12.29, 0.48, 11.53], [1.24, 11.9, 6.17], [12.87, 2.9, 2.36], [9.19, 4.29, 3.49], [10.11, 0.31, 8.19], [8.69, 3.74, 12.35], [5.62, 0.51, 4.57], [1.82, 11.89, 3.52], [9.88, 9.78, 6.43], [10.47, 10.86, 4.26], [1.4, 7.27, 0.46], [11.32, 10.79, 12.63]], "Ga": [[7.28, 5.96, 10.05], [11.79, 5.36, 12.81], [10.25, 6.14, 5.83], [4.62, 0.49, 9.09], [2.65, 11.04, 9.29], [9.24, 12.33, 1.66], [4.86, 5.75, 11.94], [6.09, 3.58, 3.13], [13.3, 1.28, 8.24], [4.6, 9.3, 12.2], [13.15, 13.23, 1.38], [1.75, 8.46, 10.57], [12.65, 6.2, 2.9], [3.96, 5.43, 5.92], [5.12, 10.56, 3.45], [2.08, 8.18, 4.64], [13.05, 7.87, 6.37], [5.85, 1.83, 12.58]], "S": [[1.07, 8.98, 12.69], [7.57, 2.38, 0.26], [11.27, 2.15, 7.6], [10.39, 12.75, 12.0], [8.58, 4.31, 9.16], [8.48, 7.83, 9.66], [0.16, 12.72, 12.76], [4.03, 3.12, 2.37], [0.01, 11.25, 2.42], [10.43, 6.27, 3.44], [11.22, 6.21, 10.83], [5.31, 3.61, 5.39], [6.37, 9.26, 1.98], [0.94, 1.33, 2.21], [0.64, 10.12, 9.56], [11.61, 12.6, 5.15], [12.54, 7.03, 0.75], [10.88, 0.39, 1.75], [0.02, 3.91, 12.6], [8.82, 1.06, 9.96], [0.73, 0.52, 6.24], [5.52, 9.74, 5.49], [10.19, 4.21, 0.41], [7.31, 12.63, 0.49], [7.18, 1.55, 3.36], [1.68, 8.42, 6.8], [12.14, 5.93, 6.92], [2.83, 9.88, 3.16], [1.47, 6.23, 10.21], [4.23, 7.41, 13.34], [0.62, 4.56, 3.16], [7.36, 5.31, 2.6], [8.53, 11.84, 3.76], [9.59, 10.15, 0.77], [13.34, 8.1, 4.01], [12.82, 13.03, 9.58], [8.79, 7.92, 6.11], [6.17, 12.39, 8.84], [0.95, 2.79, 9.42], [4.72, 12.71, 2.97], [3.2, 11.72, 7.16], [5.62, 2.3, 10.4], [2.07, 4.58, 6.73], [5.47, 6.81, 6.87], [8.48, 0.68, 6.6], [8.7, 10.91, 7.96], [3.93, 9.21, 10.01], [11.96, 2.48, 4.43], [7.25, 5.61, 12.41], [6.91, 9.67, 11.95], [3.65, 1.58, 7.44], [4.11, 0.78, 13.42], [3.34, 4.11, 12.5], [3.01, 13.05, 10.47], [5.08, 5.98, 9.75], [11.86, 9.66, 7.33], [3.7, 11.05, 13.36], [8.81, 4.41, 5.71], [3.66, 6.68, 3.94], [10.71, 9.74, 10.79]]}}, "density": {"method": "The volume that VASP's r²SCAN+rVV10 gave after the learned potential's quench.", "known_error": "It was about 4% under the measured density in 32 chalcogenide glasses and films.", "g_per_cm3": 3.24}, "thermal_conductivity": {"method": "Calculated by the harmonic theory of Allen and Feldman, in r²SCAN+rVV10 without spin, by our plane-wave PAW DFT code. That relaxed the cell's atoms again at its volume, to 0.003 eV/Å, and found its force constants by perturbation theory, at 420 eV and Γ. They were interpolated to 4×4×4 wavevectors. The long-ranged forces of the Born charges are left out in this cell, where the filled and empty levels at that k-point, which may be a defect's, lie within 0.5 eV, and the levels there are smeared by 0.05 eV. A mode's diffusivity sums its couplings to the others by the heat flux, and we gave that sum's delta function a Gaussian's standard deviation of 0.57 meV, which is four spacings of the lower half of the modes. The modes have Bose–Einstein statistics, and the structure is frozen at every temperature. Anharmonicity, the long free paths of sound waves, any electrons' heat and a film's interfaces are left out.", "known_error": "It usually reads low, and it failed its check on changes. For about 35 chalcogenide glasses and films at room temperature, it gave a median of about 0.75 of the measured value, and 0.6 to 1.15 for eight in ten. Most bulk selenides read about 0.7, as did Ge₂Sb₂Te₅, the best-measured film, while one laboratory's films and two Te-rich glasses mostly read high. It followed the changes among bulk Ge–Ga–Se glasses, but among like tellurides it did worse than assuming none. Other temperatures are unchecked, and many such glasses soften or crystallise below 600 K.", "at_300_k_w_per_m_k": 0.233, "along_x_y_and_z_at_300_k_w_per_m_k": [0.256, 0.261, 0.183], "by_temperature_w_per_m_k": {"100 K": 0.19, "150 K": 0.212, "200 K": 0.223, "250 K": 0.229, "300 K": 0.233, "400 K": 0.238, "500 K": 0.24, "600 K": 0.241}}, "run_times": ["r²SCAN+rVV10 relaxation, perturbation theory and Allen–Feldman sums in our DFT code (100 atoms): 727 s on 16 vCPUs (AMD EPYC)."]}